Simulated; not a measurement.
{"formula": "Ba3Fe2TeO9", "space_group": "P6_3mc", "property": "effective masses", "method": {"name": "r²SCAN+U without spin–orbit coupling or phonons, as the bare bands' conductivity masses, averaged over each edge's carriers at 300 K", "program": "The DFT code and BoltzTraP2 26.3.1"}, "notes": ["A carrier's mass is the harmonic mean over directions.", "The distance to the next band is the least at one k-point, among the states within 0.1 eV of the edge.", "The moments are held in their order, which a real crystal may have lost at 300 K. Another order, even of nearly the same energy, can halve or double a heavy mass.", "Values are capped at 50 mₑ. A heavier mass is only rough, and the interpolation's noise can make it far too light.", "These masses can depend strongly on the U, and with the same U two codes differed by a quarter in one of our tests. Real carriers in such a crystal may hop as small polarons, which are left out.", "The remaining notes are on the crystal's structure and ground state.", "In our tests on oxides, the gap in r²SCAN with a U missed measured ones by 0.5 eV on average, and was about as often too wide as too narrow.", "r²SCAN+U can choose the wrong magnetic order, or give one to a crystal that really has none."], "caution": "Some of these results are doubtful; see the notes after them.", "structure": {"cell": {"a": 5.783, "c": 14.256}, "sites": [["Ba", "2a", 0, 0, 0], ["Ba", "2b", "1/3", "2/3", 0.1522], ["Ba", "2b", "1/3", "2/3", 0.8367], ["Fe", "2a", 0, 0, 0.2383], ["Fe", "2b", "1/3", "2/3", 0.6057], ["Te", "2b", "1/3", "2/3", 0.4072], ["O", "6c", 0.1647, 0.8353, 0.668], ["O", "6c", 0.173, 0.827, 0.3327], ["O", "6c", 0.4844, 0.5156, 0.4927]], "relaxed_in": "r²SCAN+U (U = 2.5 eV on Fe)", "starting_structure": "a calculated one from the Materials Project"}, "values": {"electron_mass_mₑ": 4.7, "electron_masses_by_direction_mₑ": {"in the ab plane": 3.2, "along c": "over 50"}, "electron_density_of_states_mass_mₑ": 4.9, "effective_density_of_conduction_states_at_300_K_per_cm3": 2.7e+20, "conduction_bottom_at": "A", "distance_to_the_next_conduction_band_of_its_spin_eV": 0.12, "hole_mass_mₑ": 6.4, "hole_masses_by_direction_mₑ": {"in the ab plane": 4.3, "along c": "over 50"}, "hole_density_of_states_mass_mₑ": 8.9, "effective_density_of_valence_states_at_300_K_per_cm3": 6.7e+20, "valence_top_at": "A", "distance_to_the_next_valence_band_of_its_spin_eV": 0.0}, "ground_state": {"method": "r²SCAN+U", "program": "dft", "energy_above_hull_meV_per_atom": 0, "magnetic_order": "antiferromagnetic"}, "notes_on_the_results": {"notes": ["Electrons, whose edge lies at A: 3.16 mₑ in the ab plane and 320 along c, with a harmonic mean of 4.72. Their density-of-states mass, with all bands and valleys, is 4.86 mₑ. At the edge's own wavevector, the next band of its spin lies 0.19 eV higher. Among the states within 0.1 eV of the edge, that vertical distance falls to about 0.12 eV.", "Holes, whose edge lies at A: 4.31 mₑ in the ab plane and 250 along c, with a harmonic mean of 6.41. Their density-of-states mass, with all bands and valleys, is 8.94 mₑ. Two bands of one spin meet at the edge, to within 5 meV."], "on_the_method": {"known_error": "We have no test on magnets or on bands as narrow as its electrons' and holes', whose masses depend strongly on the functional and the U, and whose real carriers often hop as small polarons."}}, "run_times": {"this_property": ["r²SCAN+U single point with band energies, 5 runs (30 atoms, 147 k-points, spin-polarised): from 47 s (bands at 15 k-points) to 4.9 min (bands at 320 k-points) on 16 vCPUs (AMD EPYC), summing to 13 min.", "BoltzTraP2, band interpolation and Boltzmann transport (30 atoms, 28 bands, 127 irreducible k-points): 10 s on 4 vCPUs (AMD EPYC).", "Together these used 3.4 vCPU-hours."]}}